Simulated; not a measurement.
{"formula": "LiPr2OsO6", "space_group": "P2_1/c", "property": "band gap and magnetic moments under pressure", "method": {"name": "r²SCAN, from cells of slightly less and more volume with the shape and atoms relaxed, at 0 K", "program": "our DFT code", "known_error": "In our tests of r²SCAN on nine mostly stiff crystals without moments, the gap's dE/d ln V was on average 1.0 eV from the measured one and its dE/dP 7 meV per GPa, though a soft crystal's error per GPa can be many times that, and those tests say nothing of a magnet's slopes; none of those tests used our PAW files with 4f in the core."}, "notes": ["With 4f held in the core, the band edges are those of the other electrons, and the real crystal may have a 4f level between them.", "The slopes leave out spin–orbit coupling, which can change them.", "The remaining notes are on the crystal's structure and ground state.", "Pr is calculated as trivalent, with its 4f electrons held in the core, so their moment and levels are left out. Its PAW file is pslibrary's, regenerated with an added f projector that was set by agreement with VASP.", "Pr's filled 4f level can really lie above the anions' bands, and narrow the gap greatly.", "With spin–orbit coupling a gap in r²SCAN is usually too narrow, so it needn't be nearer the real one than the gap without.", "The ground state's values with spin–orbit coupling are our DFT code's without it, plus the changes that VASP finds in r²SCAN, since our DFT code can't add it with our PAW files that hold 4f electrons in the core.", "The magnetic orders were compared without spin–orbit coupling, which is strong on Os, and can change which is lowest.", "r²SCAN can choose the wrong magnetic order, or give one to a crystal that really has none."], "caution": "The crystal's structure or ground state is in some doubt; see the notes after the results.", "structure": {"cell": {"a": 5.486, "b": 5.748, "c": 9.505, "beta": 124.84}, "sites": [["Li", "2a", 0, 0, 0], ["Pr", "4e", 0.2348, 0.0622, 0.7489], ["Os", "2d", 0.5, 0, 0.5], ["O", "4e", 0.1661, 0.1917, 0.4556], ["O", "4e", 0.2636, 0.7154, 0.4517], ["O", "4e", 0.3448, 0.0248, 0.2566]], "relaxed_in": "r²SCAN", "starting_structure": "a calculated one from the Materials Project"}, "values": {"gap_slope_with_pressure_meV_per_GPa": -18.5, "gap_slope_with_log_volume_eV": 2.1, "least_direct_gap_slope_with_log_volume_eV": 2.1, "log_moment_slope_with_log_volume": 0.14, "hydrostatic_bulk_modulus_GPa": 114}, "ground_state": {"method": "r²SCAN", "program": "our DFT code", "energy_above_hull_meV_per_atom": 0, "band_gap_eV": 1.2, "band_gap_with_spin_orbit_eV": 1.08, "magnetic_order_without_4f_moments": "antiferromagnetic"}, "notes_on_the_results": {"notes": ["With 2% less and more volume (steps of 0.02 in ln V), and the shape and atoms relaxed, in the same magnetic order, the pressure changes by +2.35 and −2.20 GPa, which is a bulk modulus of 114 GPa. Each 1% of volume changes a by 0.22%, b by 0.57% and c by 0.20%, and the angles too.", "The r²SCAN gap changes by −44 meV when squeezed and by +41 meV when stretched, so dE/d ln V is 2.10 eV and dE/dP is −18.5 meV per GPa.", "The gap stays direct, so the least direct gap has nearly the same slope.", "The integral of the spin density's size, which is 0.30 μB per atom, changes by −0.30% when squeezed and by +0.27% when stretched, so d ln m/d ln V is 0.14.", "The remaining notes are on the crystal's structure and ground state.", "The ground state's band edges weren't searched for again with spin–orbit coupling, so its gap with that may be too wide.", "Without a U, the gap in r²SCAN of a compound with moments on an open d shell can be several times too narrow."]}, "run_times": {"this_property": ["Our DFT code, r²SCAN relaxation in a fixed cell, 11 runs (40 atoms, 90 k-points, spin-polarised): from 91 s (2 steps) to 3.4 min (5 steps) on 16 vCPUs (AMD EPYC), summing to 25 min.", "Our DFT code, r²SCAN single point with band energies, 3 runs (40 atoms, 90 k-points, bands at 56 k-points, spin-polarised): 48 to 89 s each on 16 vCPUs (AMD EPYC), summing to 3.4 min.", "Together these used 7.5 vCPU-hours."]}}